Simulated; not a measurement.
{"formula": "Mg2AgSn", "space_group": "P4/mmm", "property": "relaxed structure and formation energy", "method": {"name": "r²SCAN", "program": "dft", "known_error": "On alloys and other crystals with few anions or none in our tests, it missed measured formation enthalpies by 0.05 eV per atom and volumes by 1.5% on average. Its competing phases and elements may have used any of our builds. Put on one zero, their energies agreed within 0.13 meV per atom in nine of ten, but about one magnetic run in fifty ended in another state."}, "notes": ["A learned potential took the relaxation's first steps, and DFT finished it. No distortion of lower symmetry was looked for, except any that an order of spins or orbitals brings, so the crystal may be unstable against one.", "The values with spin–orbit coupling rest on a further run, with no atom moved. All the others leave it out.", "The hull is built from a list of measured and predicted phases of these elements, in the same method. Most of those were relaxed by a learned potential and then loosely by DFT, which in a few left the potential's cell as it was.", "In our tests the cohesive energies of 22 transition metals missed by 0.4 eV per atom on average, and a compound carries its elements' errors in proportion.", "The states at the Fermi level are averaged over about 0.1 eV.", "The formation energy is relative to hcp Mg, fcc Ag and grey Sn.", "r²SCAN puts grey tin, the reference for Sn, about 0.1 eV per atom too far below white tin, the metal (against the real difference in Mehl et al., arXiv:2010.07168). So a metal's formation energy can be about 0.1 eV too high for each Sn atom, as our fit to measured intermetallics also finds, with a wide scatter. That changes its energy above the hull only where elemental Sn is a competing phase."], "values": {"formation_energy_eV_per_atom": -0.136, "energy_above_hull_meV_per_atom": 71, "cohesive_energy_eV_per_atom": 2.52, "band_gap_eV": 0.0, "states_at_fermi_level_per_eV_per_atom": 0.31, "unenhanced_sommerfeld_coefficient_mJ_per_K2_per_mol_of_atoms": 0.73, "density_g_per_cm3": 5.6, "volume_Å3_per_atom": 20.42, "magnetic_order": "none", "formation_energy_with_spin_orbit_eV_per_atom": -0.137, "band_gap_with_spin_orbit_eV": 0.0, "states_at_fermi_level_with_spin_orbit_per_eV_per_atom": 0.31, "dimensions_of_bonding": 3, "is_polar": false, "nearest_neighbours_Å": {"Mg–Ag": 3.05, "Mg–Sn": 3.05}, "neighbours": {"Mg": "4 Ag at 3.05 Å, 4 Sn at 3.05 Å and 4 Mg at 3.11 Å [cuboctahedron]", "Ag": "8 Mg at 3.05 Å and 4 Sn at 3.11 Å [cuboctahedron]", "Sn": "8 Mg at 3.05 Å and 4 Ag at 3.11 Å [cuboctahedron]"}, "lowest_mixture_of_other_formulas": [{"formula": "Mg2Sn", "space_group": "Fm-3m", "share_of_atoms": 0.375, "formation_energy_eV_per_atom": -0.26, "structure_is_from": "the Materials Project"}, {"formula": "MgAgSn", "space_group": "F-43m", "share_of_atoms": 0.375, "formation_energy_eV_per_atom": -0.153, "structure_is_by_analogy": true}, {"formula": "MgAg", "space_group": "Pm-3m", "share_of_atoms": 0.25, "formation_energy_eV_per_atom": -0.211, "structure_is_from": "the Materials Project"}], "energy_above_that_mixture_meV_per_atom": 71}, "structure": {"cell": {"a": 4.404, "c": 4.21}, "sites": [["Mg", "2e", 0, 0.5, 0.5], ["Ag", "1a", 0, 0, 0], ["Sn", "1c", 0.5, 0.5, 0]], "relaxed_in": "r²SCAN", "before_relaxation": {"source": "a calculated one from the Alexandria database", "space_group": "P4/mmm", "cell": {"a": 4.449, "c": 4.215}, "sites": [["Mg", "2e", 0, 0.5, 0.5], ["Ag", "1a", 0, 0, 0], ["Sn", "1c", 0.5, 0.5, 0]]}}, "notes_on_the_results": {"notes": ["Another structure of this formula, one from Alexandria in space group P4/mmm too but with its atoms arranged differently, lies 20 meV per atom above the crystal.", "No moments survive from a start with parallel spins."]}, "run_times": {"relaxation_and_ground_state": ["The learned potential PET-MAD, first guess at the structure, which DFT may not use (4 atoms): 12 s on 4 vCPUs (AMD EPYC).", "r²SCAN single point, 3 runs (4 atoms): from 4 s (108 k-points, spin-polarised) to 10 s (384 k-points, spin-polarised, light settings) on 4 vCPUs (Intel Xeon), summing to 21 s.", "r²SCAN relaxation (4 atoms, 432 k-points, 4 steps): 6 s on 4 vCPUs (Intel Xeon).", "r²SCAN relaxation (4 atoms, 2,592 k-points, 4 steps): 8 s on 16 vCPUs (AMD EPYC).", "r²SCAN single point with band energies (4 atoms, 588 k-points, bands at 249 k-points): 13 s on 4 vCPUs (Intel Xeon).", "r²SCAN single point with density of states (4 atoms, 2,000 k-points): 21 s on 4 vCPUs (Intel Xeon).", "r²SCAN+SOC single point with density of states (4 atoms, 2,000 k-points): 37 s on 16 vCPUs (Intel Xeon).", "Together these used 17 vCPU-minutes."]}}